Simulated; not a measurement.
{"formula": "Rb6AuI5", "space_group": "C2/m", "property": "electric field gradients and quadrupole couplings", "method": {"name": "r²SCAN+rVV10", "program": "dft", "known_error": "These runs use's own PAW data, which differ from the ground state's."}, "notes": ["The gradients are for atoms at rest. Vzz is the tensor's principal value of largest size. A coupling is the size of eQVzz/h, for the isotope's tabulated quadrupole moment Q (Stone, IAEA, INDC(NDS)-0833, 2021). A site's number counts its element's sites in the structure's order.", "Spin–orbit coupling is left out, which can move the gradients at and beside Au and I. In our tests it moved some heavy elements' by next to nothing, and Bi's in Bi₂Se₃ by over half.", "The remaining notes are on the crystal's structure and ground state.", "In our tests on compounds of Rh, Ir, Pd, Pt or Au with oxygen or a halogen, the gap in r²SCAN+rVV10 was typically 30 to 50% narrower than HSE06's, which may itself be too wide.", "With spin–orbit coupling a gap in r²SCAN+rVV10 is usually too narrow, so it needn't be nearer the real one than the gap without."], "caution": "Some of these results are doubtful; see the notes after them.", "values": {"sites": {"Rb1": {"Vzz_1e21_V_per_m2": 0.97, "asymmetry": 0.24, "isotope": "87Rb", "quadrupole_coupling_size_MHz": 3.12, "highest_NQR_line_MHz": 1.57}, "Rb2": {"Vzz_1e21_V_per_m2": 0.93, "asymmetry": 0.16, "isotope": "87Rb", "quadrupole_coupling_size_MHz": 3.01, "highest_NQR_line_MHz": 1.51}, "Au": {"Vzz_1e21_V_per_m2": 0.164, "asymmetry": 0.84, "Vzz_axis": "at 60° to its shortest bond (to Rb)", "isotope": "197Au", "quadrupole_coupling_size_MHz": 2.17, "highest_NQR_line_MHz": 1.2}, "I1": {"Vzz_1e21_V_per_m2": -1.78, "asymmetry": 0.3, "isotope": "127I", "quadrupole_coupling_size_MHz": 29.6, "highest_NQR_line_MHz": 8.74}, "I2": {"Vzz_1e21_V_per_m2": -1.28, "asymmetry": 0.03, "isotope": "127I", "quadrupole_coupling_size_MHz": 21.4, "highest_NQR_line_MHz": 6.41}, "I3": {"Vzz_1e21_V_per_m2": -1.12, "asymmetry": 0.39, "isotope": "127I", "quadrupole_coupling_size_MHz": 18.7, "highest_NQR_line_MHz": 5.45}}}, "structure": {"cell": {"a": 8.861, "b": 15.347, "c": 8.861, "beta": 109.5}, "sites": [["Rb", "4i", 0.2417, 0, 0.7534], ["Rb", "8j", 0.2433, 0.1621, 0.2442], ["Au", "2a", 0, 0, 0], ["I", "2d", 0, 0.5, 0.5], ["I", "4g", 0, 0.334, 0], ["I", "4h", 0, 0.1699, 0.5]], "relaxed_in": "r²SCAN+rVV10", "starting_structure": "a calculated one from the Alexandria database"}, "ground_state": {"method": "r²SCAN+rVV10", "program": "dft", "energy_above_hull_meV_per_atom": 23, "magnetic_order": "none"}, "notes_on_the_results": {"notes": ["By Löwdin's projections in the DFT code, Au's d orbitals hold 9.97 electrons, and dxy + dx²−y² − (dxz + dyz)/2 − dz² is 0.00, with z along the axis of Vzz. These counts move charge from anions to cations, so they compare only between sites with like neighbours, and to about 0.03 electron. A positive imbalance makes Vzz more positive, but uneven p orbitals, which aren't counted, often outweigh it.", "The gradient at Au is less sure than the known error says. Those of linear gold(I) were 11 to 38% too small, and those of square-planar gold(III) up to 1.9 mm/s off, most of all where the measured one is near zero.", "Where the asymmetry is near 1, Vzz's sign and axis say little."]}, "run_times": {"this_property": ["r²SCAN+rVV10 single point with electric field gradients (12 atoms, 84 k-points): 90 s on 4 vCPUs (Intel Xeon).", "r²SCAN+rVV10 single point (12 atoms, 84 k-points): 25 s on 16 vCPUs (Intel Xeon).", "Together these used 13 vCPU-minutes."]}}